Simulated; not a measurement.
{"formula": "Ra2ZrSe4", "space_group": "I4/mmm", "property": "spin–orbit splittings at the band edges", "method": {"name": "r²SCAN with spin–orbit coupling", "program": "dft", "known_error": "In our tests on 11 semiconductors with no atom heavier than tellurium, r²SCAN's split-off energies were typically 5% under the measured ones (in Carrier and Wei, arXiv:cond-mat/0403409), while its gaps are usually too narrow, and its spin splittings have had only one test against measurement (Sakano et al., arXiv:1205.3005)."}, "notes": ["The bands, and so the gap, were made self-consistent with spin–orbit coupling, with no atom moved.", "The crystal has an inversion, which with time reversal keeps every level twofold, so no band's spins are split.", "The remaining notes are on the crystal's structure and ground state.", "Nearly all the compounds of Ra from which the hull is built are copies of like elements' compounds, so a missing competing phase is likelier than usual."], "caution": "The crystal's structure or ground state is in some doubt; see the notes after the results.", "values": {"r²SCAN_gap_without_the_coupling_eV": 0.71, "r²SCAN_gap_with_the_coupling_eV": 0.62, "valence_top_at": "Γ", "conduction_bottom_at": "Γ", "valence_spin_splitting_meV": 0, "valence_spin_splitting_coefficient_α_eV_Å": 0, "conduction_spin_splitting_meV": 0, "conduction_spin_splitting_coefficient_α_eV_Å": 0}, "structure": {"cell": {"a": 5.201, "c": 16.778}, "sites": [["Ra", "4e", 0, 0, 0.3582], ["Zr", "2a", 0, 0, 0], ["Se", "4c", 0, 0.5, 0], ["Se", "4e", 0, 0, 0.1622]], "relaxed_in": "r²SCAN+rVV10", "starting_structure": "a guess, made by putting other elements into another crystal's structure, with its cell estimated from like compounds, by learned potentials and a fit to DFT's volumes"}, "ground_state": {"method": "r²SCAN+rVV10", "program": "dft", "energy_above_hull_meV_per_atom": 0, "magnetic_order": "none"}, "notes_on_the_results": {"notes": ["Without the coupling, neither edge is a threefold level that lies clear of the other bands, so no split-off energy is given.", "The remaining notes are on the crystal's structure and ground state.", "At its size, the gap in r²SCAN+rVV10 is typically 20 to 40% too narrow, by our tests, and can be under half the real one."]}, "run_times": {"this_property": ["r²SCAN single point, 2 runs (7 atoms): 17 s (36 k-points) and 26 s (147 k-points) on 4 vCPUs (Intel Xeon).", "r²SCAN single point with band energies, 3 runs (7 atoms, 100 k-points): from 21 s (bands at 14 k-points) to 51 s (bands at 61 k-points) on 4 vCPUs (Intel Xeon), summing to 97 s.", "r²SCAN+SOC single point with band energies (7 atoms, 75 k-points, with a search for the band edges over many further k-points): 2.2 min on 16 vCPUs (Intel Xeon).", "Together these used 44 vCPU-minutes."]}}